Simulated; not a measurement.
{"formula": "Na2Mo3Te3O16", "space_group": "C2", "property": "second-order optical susceptibility", "method": {"name": "r²SCAN perturbation theory to third order, for the electrons at low frequency with the ions held", "program": "The DFT code, with our own scripts for the figures over directions", "known_error": "In our tests on 17 crystals with gaps over 1.5 eV in r²SCAN, a main entry was typically 15% from the one measured with infrared light and at worst 3 times it, in NaNO₂, and small entries were far rougher."}, "notes": ["The response has local fields but no excitons, and keeps r²SCAN's own gap, which is about 2.8 eV on its k-mesh, though a mesh can miss the band edges.", "d is half of χ⁽²⁾, in Voigt's notation with x along a, y along b and z normal to both. Symmetry, and Kleinman's at low frequency, gives the entries that aren't listed, and all change sign in the inverted crystal.", "A powder's d is Kurtz and Perry's root mean square over orientations, which ignores phase matching. The largest d is a size, without its sign.", "The values leave out spin–orbit coupling.", "The remaining notes are on the crystal's structure and ground state.", "The gap in r²SCAN is typically 20 to 30% too narrow, by our tests."], "caution": "Some of these results are doubtful; see the notes after them.", "values": {"powder_d_pm_per_V": 6.34, "largest_d_with_pump_and_harmonic_polarised_alike_pm_per_V": 9.79, "light_polarised_for_that_d": "at θ = 79° from z and φ = 41° from x", "d_pm_per_V": {"d16": 7.28, "d22": 4.56, "d23": 3.24, "d14": 1.14}, "refractive_indices_for_light_polarised": {"along b": 1.984, "at θ = 84° from z and φ = 0° from x": 2.061, "at θ = 6° from z and φ = 180° from x": 2.094}, "miller_ratio_pm_per_V": 0.195}, "structure": {"cell": {"a": 10.382, "b": 11.29, "c": 7.301, "beta": 127.9}, "sites": [["Na", "2a", 0, 0, 0], ["Na", "2b", 0, 0.3991, 0.5], ["Mo", "2a", 0, 0.4961, 0], ["Mo", "4c", 0.227, 0.6572, 0.4795], ["Te", "2b", 0, 0.9078, 0.5], ["Te", "4c", 0.2194, 0.7454, 1.0005], ["O", "4c", 0.0274, 0.6504, 0.8388], ["O", "4c", 0.0529, 0.4028, 0.8673], ["O", "4c", 0.0629, 0.1595, 0.3244], ["O", "4c", 0.0977, 0.8863, 0.8427], ["O", "4c", 0.1622, 0.794, 0.5693], ["O", "4c", 0.1871, 0.5541, 0.6126], ["O", "4c", 0.2153, 0.5432, 0.2643], ["O", "4c", 0.2416, 0.7848, 0.2656]], "relaxed_in": "r²SCAN", "starting_structure": "a measured one from the Crystallography Open Database"}, "ground_state": {"method": "r²SCAN", "program": "dft", "energy_above_hull_meV_per_atom": 9, "magnetic_order": "none"}, "notes_on_the_results": {"notes": ["Miller's ratio is the powder's d over the cube of the mean linear susceptibility. The run bounds its own numerical error at 0.02 pm/V in an entry of d.", "A polar vibration, at 15 cm⁻¹, is too near zero to tell whether the crystal would distort."]}, "run_times": {"this_property": ["r²SCAN DFPT Raman tensors and χ⁽²⁾ with their ground state (24 atoms, 36 k-points, further k-points of its own for the field's response): 2.0 min on 16 vCPUs (Intel Xeon)."]}}